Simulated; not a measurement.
{"formula": "Sr4Cr3O10", "space_group": "I4/mmm", "property": "shifts of the vibrations at Γ with pressure", "method": {"name": "harmonic modes at Γ, from force constants by displacements in r²SCAN+U, in cells with 1% less and more volume, with the shape and atoms relaxed, in the same magnetic order", "program": "The DFT code, with our own scripts for the modes and their slopes", "known_error": "We haven't tested a magnet's slopes against measurement, but in 14 insulators without moments, half of 62 measured slopes, all under 10 cm⁻¹ per GPa, were met within 0.4."}, "notes": ["A Grüneisen parameter is −d ln ν/d ln V, and a slope is that times the frequency over the bulk modulus, both at zero pressure and 0 K.", "In our tests, two codes' Grüneisen parameters differed by up to 0.15 for lines above 170 cm⁻¹, and mostly by up to 0.4 for those from 90 to 150, and none under 90 was compared. For a line near 90 cm⁻¹ that pressure softens fast, they were −5.9 and −4.4.", "Polar modes are taken at their transverse frequencies.", "The magnetic order lowers the symmetry, and so splits some lines. Their means are given.", "The remaining notes are on the crystal's structure and ground state.", "r²SCAN+U can choose the wrong magnetic order, or give one to a crystal that really has none."], "caution": "Some of these results are doubtful; see the notes after them.", "values": {"highest_mode_slope_cm-1_per_GPa": 4.0, "highest_mode_gruneisen_parameter": 1.01, "least_gruneisen_parameter_of_modes_from_50_cm-1": 0.68, "modes": [{"frequency_cm-1": 80, "symmetry": "Eg", "allowed_in": "Raman", "gruneisen_parameter": 0.9, "slope_cm-1_per_GPa": 0.5, "kinetic_energy_and_motion": "Sr 62%, Cr 23%, O 15%"}, {"frequency_cm-1": 94, "symmetry": "Eu", "allowed_in": "infrared", "gruneisen_parameter": 2.4, "slope_cm-1_per_GPa": 1.4, "kinetic_energy_and_motion": "Sr 73%, Cr 19%"}, {"frequency_cm-1": 124, "symmetry": "Eg", "allowed_in": "Raman", "gruneisen_parameter": 2.3, "slope_cm-1_per_GPa": 1.8, "kinetic_energy_and_motion": "Sr 99%"}, {"frequency_cm-1": 146, "symmetry": "A1g", "allowed_in": "Raman", "gruneisen_parameter": 2.9, "slope_cm-1_per_GPa": 2.7, "kinetic_energy_and_motion": "Sr 77%"}, {"frequency_cm-1": 156, "symmetry": "A2u", "allowed_in": "infrared", "gruneisen_parameter": 1.7, "slope_cm-1_per_GPa": 1.6, "kinetic_energy_and_motion": "Sr 88%"}, {"frequency_cm-1": 172, "symmetry": "Eu", "allowed_in": "infrared", "gruneisen_parameter": 2.47, "slope_cm-1_per_GPa": 2.7, "kinetic_energy_and_motion": "Cr 49%, Sr 33%, O 18%"}, {"frequency_cm-1": 180, "symmetry": "Eu", "allowed_in": "infrared", "gruneisen_parameter": 2.25, "slope_cm-1_per_GPa": 2.6, "kinetic_energy_and_motion": "Sr 40%, Cr 33%, O 27%"}, {"frequency_cm-1": 184, "symmetry": "Eg", "allowed_in": "Raman", "gruneisen_parameter": 2.17, "slope_cm-1_per_GPa": 2.5, "kinetic_energy_and_motion": "Sr 38%, Cr 33%, O 29%"}, {"frequency_cm-1": 191, "symmetry": "A2u", "allowed_in": "infrared", "gruneisen_parameter": 2.44, "slope_cm-1_per_GPa": 2.9, "kinetic_energy_and_motion": "Sr 45%, Cr 29%, O 26%"}, {"frequency_cm-1": 196, "symmetry": "A1g", "allowed_in": "Raman", "gruneisen_parameter": 1.99, "slope_cm-1_per_GPa": 2.5, "kinetic_energy_and_motion": "Sr 96%"}, {"frequency_cm-1": 223, "symmetry": "A1g", "allowed_in": "Raman", "gruneisen_parameter": 1.54, "slope_cm-1_per_GPa": 2.2, "kinetic_energy_and_motion": "Cr 52%, Sr 25%, O 23%"}, {"frequency_cm-1": 258, "symmetry": "Eu", "allowed_in": "infrared", "gruneisen_parameter": 2.3, "slope_cm-1_per_GPa": 3.8, "kinetic_energy_and_motion": "O 83%, Cr 17%"}, {"frequency_cm-1": 265, "symmetry": "Eg", "allowed_in": "Raman", "gruneisen_parameter": 3.27, "slope_cm-1_per_GPa": 5.5, "kinetic_energy_and_motion": "O 69%, Cr 31%; stretches Cr–O"}, {"frequency_cm-1": 272, "symmetry": "A2u", "allowed_in": "infrared", "gruneisen_parameter": 1.86, "slope_cm-1_per_GPa": 3.2, "kinetic_energy_and_motion": "Cr 51%, O 36%"}, {"frequency_cm-1": 290, "symmetry": "Eu", "allowed_in": "infrared", "gruneisen_parameter": 4.24, "slope_cm-1_per_GPa": 7.8, "kinetic_energy_and_motion": "O 58%, Cr 42%; stretches Cr–O"}, {"frequency_cm-1": 317, "symmetry": "Eu", "allowed_in": "infrared", "gruneisen_parameter": 1.81, "slope_cm-1_per_GPa": 3.6, "kinetic_energy_and_motion": "O 90%"}, {"frequency_cm-1": 318, "symmetry": "Eg", "allowed_in": "Raman", "gruneisen_parameter": 1.8, "slope_cm-1_per_GPa": 3.6, "kinetic_energy_and_motion": "O 89%"}, {"frequency_cm-1": 324, "symmetry": "B2u", "allowed_in": "neither Raman nor infrared", "gruneisen_parameter": 0.93, "slope_cm-1_per_GPa": 1.9, "kinetic_energy_and_motion": "O 100%"}, {"frequency_cm-1": 328, "symmetry": "Eu", "allowed_in": "infrared", "gruneisen_parameter": 1.54, "slope_cm-1_per_GPa": 3.2, "kinetic_energy_and_motion": "O 93%"}, {"frequency_cm-1": 337, "symmetry": "B1g", "allowed_in": "Raman", "gruneisen_parameter": 0.91, "slope_cm-1_per_GPa": 1.9, "kinetic_energy_and_motion": "O 100%"}, {"frequency_cm-1": 342, "symmetry": "Eg", "allowed_in": "Raman", "gruneisen_parameter": 0.75, "slope_cm-1_per_GPa": 1.6, "kinetic_energy_and_motion": "O 97%"}, {"frequency_cm-1": 345, "symmetry": "B2u", "allowed_in": "neither Raman nor infrared", "gruneisen_parameter": 0.99, "slope_cm-1_per_GPa": 2.2, "kinetic_energy_and_motion": "O 100%"}, {"frequency_cm-1": 365, "symmetry": "A2u", "allowed_in": "infrared", "gruneisen_parameter": 1.35, "slope_cm-1_per_GPa": 3.1, "kinetic_energy_and_motion": "O 52%, Cr 48%; stretches Cr–O"}, {"frequency_cm-1": 459, "symmetry": "A1g", "allowed_in": "Raman", "gruneisen_parameter": 1.03, "slope_cm-1_per_GPa": 3.0, "kinetic_energy_and_motion": "O 81%, Cr 18%"}, {"frequency_cm-1": 496, "symmetry": "A2u", "allowed_in": "infrared", "gruneisen_parameter": 1.65, "slope_cm-1_per_GPa": 5.2, "kinetic_energy_and_motion": "O 99%; stretches Cr–O"}, {"frequency_cm-1": 497, "symmetry": "Eu", "allowed_in": "infrared", "gruneisen_parameter": 2.18, "slope_cm-1_per_GPa": 6.8, "kinetic_energy_and_motion": "O 100%; stretches Cr–O"}, {"frequency_cm-1": 505, "symmetry": "A2u", "allowed_in": "infrared", "gruneisen_parameter": 0.68, "slope_cm-1_per_GPa": 2.2, "kinetic_energy_and_motion": "O 63%, Cr 36%"}, {"frequency_cm-1": 516, "symmetry": "Eg", "allowed_in": "Raman", "gruneisen_parameter": 1.97, "slope_cm-1_per_GPa": 6.4, "kinetic_energy_and_motion": "O 100%; stretches Cr–O"}, {"frequency_cm-1": 533, "symmetry": "Eu", "allowed_in": "infrared", "gruneisen_parameter": 1.83, "slope_cm-1_per_GPa": 6.2, "kinetic_energy_and_motion": "O 100%; stretches Cr–O"}, {"frequency_cm-1": 601, "symmetry": "A1g", "allowed_in": "Raman", "gruneisen_parameter": 1.86, "slope_cm-1_per_GPa": 7.1, "kinetic_energy_and_motion": "O 97%; stretches Cr–O"}, {"frequency_cm-1": 613, "symmetry": "A2u", "allowed_in": "infrared", "gruneisen_parameter": 1.69, "slope_cm-1_per_GPa": 6.5, "kinetic_energy_and_motion": "O 93%; stretches Cr–O"}, {"frequency_cm-1": 624, "symmetry": "A1g", "allowed_in": "Raman", "gruneisen_parameter": 1.01, "slope_cm-1_per_GPa": 4.0, "kinetic_energy_and_motion": "O 83%, Cr 16%; stretches Cr–O"}], "bulk_modulus_GPa": 158, "percent_change_of_axes_for_1_percent_of_volume": {"a": 0.35, "c": 0.31}}, "structure": {"cell": {"a": 3.858, "c": 27.245}, "sites": [["Sr", "4e", 0, 0, 0.2998], ["Sr", "4e", 0, 0, 0.4324], ["Cr", "2a", 0, 0, 0], ["Cr", "4e", 0, 0, 0.1383], ["O", "4c", 0, 0.5, 0], ["O", "4e", 0, 0, 0.0685], ["O", "4e", 0, 0, 0.2074], ["O", "8g", 0, 0.5, 0.1374]], "relaxed_in": "r²SCAN+U (U = 1 eV on Cr)", "starting_structure": "a calculated one from the Open Quantum Materials Database"}, "ground_state": {"method": "r²SCAN+U", "program": "dft", "energy_above_hull_meV_per_atom": 20, "magnetic_order": "antiferromagnetic"}, "notes_on_the_results": {"notes": ["Its harmonic spectrum, by frozen waves, isn't settled, since shifts of the atoms by about 0.003 Å changed the energy or the moments by more than harmonic forces allow. So its stability isn't known, and the same may have spoilt the numbers here.", "The remaining notes are on the crystal's structure and ground state.", "In our tests on oxides of tetravalent or pentavalent Cr, so narrow a gap in r²SCAN with a U was typically a quarter of HSE06's. So it may be several times too narrow, though the only one that we could set against measurement was too wide."]}, "run_times": {"this_property": ["r²SCAN+U relaxation in a fixed cell, 6 runs (34 atoms, 100 k-points, spin-polarised): from 26 s (3 steps) to 67 s (2 steps) on 16 vCPUs, summing to 4.6 min.", "r²SCAN+U finite-difference Γ-point phonons with their ground state, 3 runs (34 atoms, 100 k-points, spin-polarised): 1.7 to 2.2 h each on 16 vCPUs (AMD EPYC), summing to 6.0 h.", "Together these used 98 vCPU-hours."]}}